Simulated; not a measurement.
{"formula": "PdSe2O5", "space_group": "C2/c", "property": "point defect", "of": {"defect": "C on O's site", "site": ["O", "8f", 0.1292, 0.2314, 0.5076]}, "method": {"name": "HSE06 supercell at one k-point, with the atoms held where r²SCAN+rVV10 left them after a search in PBEsol, and corrected for its size", "program": "VASP 6.6.1, with our DFT code for the band gap and the permittivities, and pydefect 0.10.1 for the correction", "known_error": "Only two deep acceptors' levels were checked, which were 0.06 and 0.13 eV deeper than measured."}, "notes": ["VASP then ran HSE06 on one of the defect's structures and on the perfect cell, with the atoms held. Those are the states that were stable in r²SCAN or might become so, and the hybrid hasn't tested any other charge. The valence-band top is the perfect cell's highest level, moved by r²SCAN's step from its k-point to the true top, and the gap of 2.9 eV is HSE06's by our DFT code.", "Only the nearest neighbours are listed, so longer bonds may be left out.", "In such a compound of Pd, HSE06's gap may be too wide as well as too narrow, and the levels' depths err with it.", "The remaining notes are on the crystal's structure and ground state.", "In our tests on compounds of Rh, Ir, Pd, Pt or Au with oxygen or a halogen, the gap in r²SCAN+rVV10 was typically 30 to 50% narrower than HSE06's, which may itself be too wide."], "caution": "Some of these results are doubtful; see the notes after them.", "values": {"host_band_gap_eV": 2.85, "stable_charges": [0], "further_charges_may_be_stable": true, "transition_levels": []}, "structure": {"cell": {"a": 12.172, "b": 5.598, "c": 7.065, "beta": 107.59}, "sites": [["Pd", "4a", 0, 0, 0], ["Se", "8f", 0.1397, 0.4115, 0.3208], ["O", "4e", 0, 0.5509, 0.25], ["O", "8f", 0.1296, 0.2299, 0.1266], ["O", "8f", 0.1292, 0.2314, 0.5076]], "relaxed_in": "r²SCAN+rVV10", "starting_structure": "a measured one from the Crystallography Open Database"}, "ground_state": {"method": "r²SCAN+rVV10", "program": "our DFT code", "energy_above_hull_meV_per_atom": 0, "magnetic_order": "none"}, "notes_on_the_results": {"notes": ["Charges from 0 to −2 were calculated, in a supercell of 80 atoms whose images lie 10.4 Å apart. There, at one mean-value k-point, away from Γ, VASP relaxed twelve defect structures with PBEsol, and then, with r²SCAN+rVV10, the best at each charge that the defect held. A relaxation stops, often at its first step in the second functional, once it is predicted to gain under 4 meV more in the first or 8 meV in the second, and that gain is counted. One that runs out of steps may have up to 50 meV left. The size correction (after Kumagai and Oba) uses a static permittivity of 5.7 to 8.3 by axis. Of three sites it is on the one that is lowest at a charge of −2, by 0.94 and 1.38 eV in PBEsol. Its other charges were started only there, and on another site its levels may differ.", "The defect is neutral at every Fermi level, with no level found in the gap. No positive state was found to be stable in the gap. No negative state was found to be stable in the gap.", "Counting from the valence-band top, the study from r²SCAN+rVV10's energies, in the same gap, has no level in the gap.", "At a charge of 0, it has 1 O at 1.20 Å and 1 Pd at 1.90 Å, where O had 1 Se at 1.70 Å and 1 Pd at 2.03 Å (of which 1 Se is now 2.19 Å away), and lies 1.0 Å off the site, and one O atom has moved 2.0 Å off its site.", "At a charge of 0, HSE06 leaves a force of 1.2 eV/Å, net of any in the perfect cell, on an atom, so that state might gain up to some tenths of an eV by relaxing.", "No run was made at a positive charge, since the search stops where PBEsol shows no level of the defect's own for more holes, so such a state isn't ruled out."]}, "run_times": {"this_property": ["Our DFT code, r²SCAN single point, 2 runs (16 atoms): 14 s (48 k-points) and 14 s (200 k-points) on 4 vCPUs.", "Our DFT code, r²SCAN single point with band energies (16 atoms, 48 k-points, bands at 88 k-points): 10 s on 16 vCPUs (AMD EPYC).", "Our DFT code, r²SCAN single point with band energies, 2 runs (16 atoms): 13 s (48 k-points, bands at 26 k-points) and 14 s (108 k-points, bands at 4 k-points) on 4 vCPUs.", "Our DFT code, HSE06 single point with band energies (16 atoms, 75 k-points, bands at 2 k-points): 1.8 min on 16 vCPUs (AMD EPYC).", "Our DFT code, r²SCAN DFPT Γ-point phonons, permittivity and Born charges with their ground state (16 atoms, 120 k-points, further k-points of its own for the field's response): 1.9 min on 16 vCPUs (AMD EPYC).", "pydefect, finite-size charge corrections, 11 runs: 2 to 3 s each on 4 vCPUs (AMD EPYC), summing to 31 s.", "Its runs, timed or not, include those on the perfect crystal, and the semilocal search for the defect's structures."]}}